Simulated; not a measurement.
{"series": "Ions by the loss of X from V(NtBu)X3, in the gas", "what_changes": "the ligand X", "about": "These values are gathered from the members' own records, and the series may have further members that aren't given here. A pair of members is compared in the methods that have both. The methods disagree on it if two put it in opposite orders, each by more than any stated margin, and it's otherwise too close to tell if one is within that margin. Signs are counted likewise. A percentage is null where the mean size is within the margin. Agreement between methods doesn't show that they're right.", "quantities": [{"quantity": "the threshold at 0 K of dissociative attachment, with the electron on what is lost, in eV", "methods_and_checks": ["A threshold is the least energy that an electron has to bring for the parts at rest, with no barrier or resonance calculated, and a negative one means that the step gives out energy. Single points in PySCF, in a triple-zeta basis with diffuse functions (quadruple zeta for CCSD(T)), on ωB97X-D3(BJ) structures, with a shared spin–orbit shift and, unless the value is vertical, zero-point energy. A member may never have been made. Each ion has the lowest form that any start reached. Other isomers weren't searched for, and may lie lower. Thresholds of attachment aren't checked against measurements."], "members": [{"member": "e⁻ + V(NtBu)H3 → V(NtBu)H2 + H⁻ (X = H)", "note": "The double hybrid lies 0.74 eV outside the other functionals' range for this value. Either side may be wrong, as where one determinant describes a species badly. In the reference determinant of B2GP-PLYP-D3(BJ), V(NtBu)H2 is a mixture of spins (⟨S²⟩ is 1.08, against 0.75 for a pure doublet), which makes B2GP-PLYP-D3(BJ) less sure.", "ωB97M-V": 1.45, "PBE0-D3(BJ)": 1.56, "r²SCAN-D4": 1.74, "B2GP-PLYP-D3(BJ)": 2.48, "CCSD(T)": 1.8}, {"member": "e⁻ + V(NtBu)F3 → V(NtBu)F2 + F⁻ (X = F)", "note": "The double hybrid lies 0.71 eV outside the other functionals' range for this value. Either side may be wrong, as where one determinant describes a species badly. In the reference determinant of B2GP-PLYP-D3(BJ), V(NtBu)F2 is a mixture of spins (⟨S²⟩ is 1.21, against 0.75 for a pure doublet), which makes B2GP-PLYP-D3(BJ) less sure.", "ωB97M-V": 1.55, "PBE0-D3(BJ)": 1.71, "r²SCAN-D4": 2.14, "B2GP-PLYP-D3(BJ)": 2.84}, {"member": "e⁻ + V(NtBu)Cl3 → V(NtBu)Cl2 + Cl⁻ (X = Cl)", "note": "The double hybrid lies 1.06 eV outside the other functionals' range for this value. Either side may be wrong, as where one determinant describes a species badly. In the reference determinant of B2GP-PLYP-D3(BJ), V(NtBu)Cl2 is a mixture of spins (⟨S²⟩ is 1.23, against 0.75 for a pure doublet), which makes B2GP-PLYP-D3(BJ) less sure.", "ωB97M-V": -0.32, "PBE0-D3(BJ)": -0.09, "r²SCAN-D4": 0.25, "B2GP-PLYP-D3(BJ)": 1.31}, {"member": "e⁻ + V(NtBu)Br3 → V(NtBu)Br2 + Br⁻ (X = Br)", "note": "The double hybrid lies 1.24 eV outside the other functionals' range for this value. Either side may be wrong, as where one determinant describes a species badly. In the reference determinant of B2GP-PLYP-D3(BJ), V(NtBu)Br2 is a mixture of spins (⟨S²⟩ is 1.25, against 0.75 for a pure doublet), which makes B2GP-PLYP-D3(BJ) less sure.", "ωB97M-V": -0.69, "PBE0-D3(BJ)": -0.43, "r²SCAN-D4": -0.11, "B2GP-PLYP-D3(BJ)": 1.13}, {"member": "e⁻ + V(NtBu)I3 → V(NtBu)I2 + I⁻ (X = I)", "note": "ωB97M-V lies 0.31 eV outside the other functionals' range for this value, so the main value is unsure. In smaller compounds of transition metals where it did so, CCSD(T) usually lay towards the others. The double hybrid lies 1.54 eV outside the other functionals' range for this value. Either side may be wrong, as where one determinant describes a species badly. Its own record has more doubts.", "ωB97M-V": -1.1, "PBE0-D3(BJ)": -0.8, "r²SCAN-D4": -0.53, "B2GP-PLYP-D3(BJ)": 1.01}], "agreement": {"margin": 0.05, "all methods": {"on_each_member's_sign": {"agree": 2, "disagree": 3}, "on_each_pair's_order": {"agree": 10, "disagree": 0}}, "PBE0-D3(BJ) against ωB97M-V": {"on_each_member's_sign": {"agree": 5, "disagree": 0}, "on_each_pair's_order": {"agree": 10, "disagree": 0}, "mean_difference": 0.212, "mean_absolute_difference_as_percent_of_the_mean_size": 20.7, "mean_absolute_difference_in_changes_between_members_as_percent_of_their_mean_size": 6.5}, "r²SCAN-D4 against ωB97M-V": {"on_each_member's_sign": {"agree": 4, "disagree": 1}, "on_each_pair's_order": {"agree": 10, "disagree": 0}, "mean_difference": 0.52, "mean_absolute_difference_as_percent_of_the_mean_size": 50.9, "mean_absolute_difference_in_changes_between_members_as_percent_of_their_mean_size": 8.2}, "B2GP-PLYP-D3(BJ) against ωB97M-V": {"on_each_member's_sign": {"agree": 2, "disagree": 3}, "on_each_pair's_order": {"agree": 10, "disagree": 0}, "mean_difference": 1.58, "mean_absolute_difference_as_percent_of_the_mean_size": 154.2, "mean_absolute_difference_in_changes_between_members_as_percent_of_their_mean_size": 36.2}}}, {"quantity": "the threshold at 0 K of dissociative ionisation, in eV", "methods_and_checks": ["A threshold is the least energy that an electron has to bring for the parts at rest, with no barrier or resonance calculated, and a negative one means that the step gives out energy. Single points in PySCF, in a triple-zeta basis with diffuse functions (quadruple zeta for CCSD(T)), on ωB97X-D3(BJ) structures, with a shared spin–orbit shift and, unless the value is vertical, zero-point energy. A member may never have been made. Each ion has the lowest form that any start reached. Other isomers weren't searched for, and may lie lower. The check that follows covers only the members that are marked as within it. On 16 measured thresholds of dissociative ionisation (of halomethanes, three hydrides and three carbonyls), ωB97M-V is off by a mean of 0.25 eV (2.1%), which passes the limit of 3% that was set beforehand, as do its trends."], "members": [{"member": "e⁻ + V(NtBu)H3 → V(NtBu)H2⁺ (rearranged) + H + 2 e⁻ (X = H)", "note": "V(NtBu)H2⁺ has 1 stretched or broken V–H bond (2.59 Å), 1 new V–C contact at a bonding distance (2.40 Å), 1 new V–H contact at a bonding distance (2.11 Å) and 1 new N–H contact at a bonding distance (1.02 Å). So this value isn't comparable with an intact ion's. ωB97M-V is 0.78 eV from CCSD(T) for this value, so the main value is unsure. CCSD(T) is unsure, since its triples move it by 1.00 eV for this value. Its own record has more doubts.", "ωB97M-V": 8.15, "PBE0-D3(BJ)": 8.05, "r²SCAN-D4": 8.67, "B2GP-PLYP-D3(BJ)": 9.22, "CCSD(T)": 8.92}, {"member": "e⁻ + V(NtBu)F3 → V(NtBu)F2⁺ + F + 2 e⁻ (X = F)", "ωB97M-V": 13.67, "PBE0-D3(BJ)": 13.58, "r²SCAN-D4": 13.76, "B2GP-PLYP-D3(BJ)": 13.74}, {"member": "e⁻ + V(NtBu)Cl3 → V(NtBu)Cl2⁺ + Cl + 2 e⁻ (X = Cl)", "ωB97M-V": 11.98, "PBE0-D3(BJ)": 11.96, "r²SCAN-D4": 12.05, "B2GP-PLYP-D3(BJ)": 12.03}, {"member": "e⁻ + V(NtBu)Br3 → V(NtBu)Br2⁺ + Br + 2 e⁻ (X = Br)", "ωB97M-V": 11.14, "PBE0-D3(BJ)": 11.22, "r²SCAN-D4": 11.3, "B2GP-PLYP-D3(BJ)": 11.3}, {"member": "e⁻ + V(NtBu)I3 → V(NtBu)I2⁺ + I + 2 e⁻ (X = I)", "note": "The spin–orbit shift, which is only rough for a transition metal's ions, is 0.31 eV for this value.", "ωB97M-V": 10.23, "PBE0-D3(BJ)": 10.33, "r²SCAN-D4": 10.34, "B2GP-PLYP-D3(BJ)": 10.42}], "agreement": {"margin": 0.05, "all methods": {"on_each_member's_sign": {"agree": 5, "disagree": 0}, "on_each_pair's_order": {"agree": 10, "disagree": 0}}, "PBE0-D3(BJ) against ωB97M-V": {"on_each_member's_sign": {"agree": 5, "disagree": 0}, "on_each_pair's_order": {"agree": 10, "disagree": 0}, "mean_difference": -0.006, "mean_absolute_difference_as_percent_of_the_mean_size": 0.7, "mean_absolute_difference_in_changes_between_members_as_percent_of_their_mean_size": 4.5}, "r²SCAN-D4 against ωB97M-V": {"on_each_member's_sign": {"agree": 5, "disagree": 0}, "on_each_pair's_order": {"agree": 10, "disagree": 0}, "mean_difference": 0.19, "mean_absolute_difference_as_percent_of_the_mean_size": 1.7, "mean_absolute_difference_in_changes_between_members_as_percent_of_their_mean_size": 7.6}, "B2GP-PLYP-D3(BJ) against ωB97M-V": {"on_each_member's_sign": {"agree": 5, "disagree": 0}, "on_each_pair's_order": {"agree": 10, "disagree": 0}, "mean_difference": 0.308, "mean_absolute_difference_as_percent_of_the_mean_size": 2.8, "mean_absolute_difference_in_changes_between_members_as_percent_of_their_mean_size": 16.9}}}, {"quantity": "the threshold at 0 K of dissociative attachment, with the electron on what remains, in eV", "methods_and_checks": ["A threshold is the least energy that an electron has to bring for the parts at rest, with no barrier or resonance calculated, and a negative one means that the step gives out energy. Single points in PySCF, in a triple-zeta basis with diffuse functions (quadruple zeta for CCSD(T)), on ωB97X-D3(BJ) structures, with a shared spin–orbit shift and, unless the value is vertical, zero-point energy. A member may never have been made. Each ion has the lowest form that any start reached. Other isomers weren't searched for, and may lie lower. Thresholds of attachment aren't checked against measurements."], "members": [{"member": "e⁻ + V(NtBu)H3 → V(NtBu)H2⁻ + H (X = H)", "note": "ωB97M-V is 0.51 eV from CCSD(T) for this value, so the main value is unsure. CCSD(T) is unsure, since its triples move it by 0.69 eV for this value.", "ωB97M-V": 0.54, "PBE0-D3(BJ)": 0.56, "r²SCAN-D4": 1.02, "B2GP-PLYP-D3(BJ)": 1.47, "CCSD(T)": 1.05}, {"member": "e⁻ + V(NtBu)F3 → V(NtBu)F2⁻ + F (X = F)", "ωB97M-V": 3.05, "PBE0-D3(BJ)": 3.19, "r²SCAN-D4": 3.93, "B2GP-PLYP-D3(BJ)": 4.14}, {"member": "e⁻ + V(NtBu)Cl3 → V(NtBu)Cl2⁻ + Cl (X = Cl)", "ωB97M-V": 0.86, "PBE0-D3(BJ)": 1.15, "r²SCAN-D4": 1.77, "B2GP-PLYP-D3(BJ)": 2.33}, {"member": "e⁻ + V(NtBu)Br3 → V(NtBu)Br2⁻ + Br (X = Br)", "note": "ωB97M-V lies 0.43 eV outside the other functionals' range for this value, so the main value is unsure. In smaller compounds of transition metals where it did so, CCSD(T) usually lay towards the others. The double hybrid lies 0.75 eV outside the other functionals' range for this value. Either side may be wrong, as where one determinant describes a species badly.", "ωB97M-V": 0.0, "PBE0-D3(BJ)": 0.43, "r²SCAN-D4": 1.06, "B2GP-PLYP-D3(BJ)": 1.8}, {"member": "e⁻ + V(NtBu)I3 → V(NtBu)I2⁻ + I (X = I)", "note": "ωB97M-V lies 0.52 eV outside the other functionals' range for this value, so the main value is unsure. In smaller compounds of transition metals where it did so, CCSD(T) usually lay towards the others. The double hybrid lies 1.13 eV outside the other functionals' range for this value. Either side may be wrong, as where one determinant describes a species badly. Its own record has more doubts.", "ωB97M-V": -0.92, "PBE0-D3(BJ)": -0.4, "r²SCAN-D4": 0.15, "B2GP-PLYP-D3(BJ)": 1.27}], "agreement": {"margin": 0.05, "all methods": {"on_each_member's_sign": {"agree": 3, "disagree": 1, "too_close_to_tell": 1}, "on_each_pair's_order": {"agree": 9, "disagree": 1}}, "PBE0-D3(BJ) against ωB97M-V": {"on_each_member's_sign": {"agree": 4, "disagree": 0, "too_close_to_tell": 1}, "on_each_pair's_order": {"agree": 10, "disagree": 0}, "mean_difference": 0.28, "mean_absolute_difference_as_percent_of_the_mean_size": 26.1, "mean_absolute_difference_in_changes_between_members_as_percent_of_their_mean_size": 14.7}, "r²SCAN-D4 against ωB97M-V": {"on_each_member's_sign": {"agree": 3, "disagree": 1, "too_close_to_tell": 1}, "on_each_pair's_order": {"agree": 9, "disagree": 0, "too_close_to_tell": 1}, "mean_difference": 0.88, "mean_absolute_difference_as_percent_of_the_mean_size": 81.9, "mean_absolute_difference_in_changes_between_members_as_percent_of_their_mean_size": 15.5}, "B2GP-PLYP-D3(BJ) against ωB97M-V": {"on_each_member's_sign": {"agree": 3, "disagree": 1, "too_close_to_tell": 1}, "on_each_pair's_order": {"agree": 9, "disagree": 1}, "mean_difference": 1.5, "mean_absolute_difference_as_percent_of_the_mean_size": 139.3, "mean_absolute_difference_in_changes_between_members_as_percent_of_their_mean_size": 36.7}}}]}